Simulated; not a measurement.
{"formula": "Cu3Sn4O12", "space_group": "Im-3", "property": "orbital make-up of the electronic states", "method": {"name": "r²SCAN, with Löwdin's projections of the states", "program": "our DFT code", "known_error": "In our tests on 61 crystals, our DFT code and VASP agreed within 0.05 eV on a centre and 1 point on a share nine times in ten, but another choice of orbitals often changes a share by 10 to 60% of itself, and typically moves a centre by 0.1 eV, or by 0.3 for an early metal's d and 0.7 for a metal's p."}, "notes": ["Our DFT code projects the states on free atoms' orbitals, made orthogonal by Löwdin's method, and our own script averages over energy, so counts and shares are approximate.", "A shell's centre is the mean energy of the middle 80% of its filled states, over all its element's atoms, and its marks are the means around their 10% and 90% points. Its count includes its share of the bonds, so a formally empty shell has one too.", "What a shell has below the lowest energy that is counted, as in the 2s bands of N, O and F, is left out, so its count can be short.", "Energies are from the Fermi level, and states are counted down to −12 eV, or −17 for Sn 5s. A shell may have gaps between its marks, so its centre is a mean and needn't be a level. Weight in a distant band can pull a mark far out, and the centre too.", "Densities of states are of both spins, and are converged to about 5%, except beside narrow peaks and in dips. Those at the Fermi level are averaged over about 0.1 eV, so beside a steep edge they take in its tail.", "The rest of the states lies in shells that aren't named, such as most elements' outer s, or in no orbital, as between the atoms. Most metals' empty p shells aren't projected on, so their neighbours' counts and shares take in part of that weight.", "These states are calculated without spin–orbit coupling, which would split Sn 5p.", "The remaining notes are on the crystal's structure and ground state.", "Without a U, r²SCAN can turn an insulating oxide or halide with moments into a metal.", "r²SCAN can give a metal moments that are too large, or that the real one lacks, and can choose the wrong order."], "caution": "The crystal's structure or ground state is in some doubt; see the notes after the results.", "structure": {"cell": {"a": 7.586}, "sites": [["Cu", "6b", 0, 0.5, 0.5], ["Sn", "8c", 0.25, 0.25, 0.25], ["O", "24g", 0, 0.1726, 0.3235]], "relaxed_in": "r²SCAN", "starting_structure": "a calculated one from the Materials Project"}, "values": {"filled_shells": {"Cu 3d": {"electrons_per_atom": 9.1, "centre_eV": -3.37, "lower_mark_eV": -5.7, "upper_mark_eV": -1.7}, "Sn 5s": {"electrons_per_atom": 0.6, "centre_eV": -7.87, "lower_mark_eV": -8.8, "upper_mark_eV": -4.6}, "Sn 5p": {"electrons_per_atom": 0.9, "centre_eV": -5.24, "lower_mark_eV": -7.0, "upper_mark_eV": -2.6}, "O 2p": {"electrons_per_atom": 5.0, "centre_eV": -3.74, "lower_mark_eV": -6.8, "upper_mark_eV": -1.5}}, "states_at_the_fermi_level_per_eV_per_atom": 0.6, "mean_states_per_eV_per_atom_in_ranges_from_the_fermi_level": {"−1.5 to 0 eV": 0.29, "−0.3 to 0 eV": 0.18, "0 to 0.3 eV": 0.35, "0 to 1.5 eV": 0.18}, "shares_at_the_fermi_level_percent": {"O 2p": 54, "Cu 3d": 37, "Sn 5p": 2, "Sn 5s": 1, "the rest": 6}, "states_at_the_fermi_level_per_eV_per_atom_of_its_element": {"Cu 3d": 1.43, "Sn 5s": 0.02, "Sn 5p": 0.052, "O 2p": 0.52}}, "ground_state": {"method": "r²SCAN", "program": "our DFT code", "energy_above_hull_meV_per_atom": 69, "magnetic_order": "ferromagnetic", "kind_of_order_is_decided_in_this_method": false}, "notes_on_the_results": {"notes": ["Within 1.5 eV of the Fermi level the density of states, per eV and atom and averaged over about 0.1 eV, is highest (1.86) at −1.45 eV. It stays above half of that from −2.03 to −1.32 eV, which reaches beyond those 1.5 eV. Unaveraged, it is under 0.002, as in a gap or a very light band, from about −1.08 to −0.13 eV.", "The remaining notes are on the crystal's structure and ground state.", "The magnetic order is undecided, since the lowest states are too close to rank with confidence."]}, "run_times": {"this_property": ["Our DFT code, r²SCAN single point with density of states (19 atoms, 7×7×7 k-mesh, 12×12×12 k-mesh for the density of states, spin-polarised): 31 s on 16 vCPUs (AMD EPYC)."]}}